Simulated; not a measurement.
{"formula": "AgScTe2", "space_group": "P-4m2", "property": "Bader charges", "method": {"name": "r²SCAN+rVV10, with Bader's analysis of the density", "program": "our DFT code", "known_error": "In our tests on over 100 crystals, our DFT code's and VASP's mean charges of an element differed by 0.01 e in the median, and by about 0.3 e at most, in perchlorates, where our DFT code's match a calculation with all the electrons."}, "notes": ["A Bader charge is not an oxidation state: in a salt it's usually smaller, and in an alloy it also counts how the atoms share the space.", "Our own script averages the atoms' charges, and gives any maximum of the density on a bond between two like atoms of a non-metal or metalloid to those atoms.", "The values leave out spin–orbit coupling.", "The remaining notes are on the crystal's structure and ground state.", "r²SCAN+rVV10 puts Cu's and Ag's filled d levels too high, so such a compound's gap is typically 0.6 to 1.1 eV too narrow, and can close.", "With spin–orbit coupling a gap in r²SCAN+rVV10 is usually too narrow, so it needn't be nearer the real one than the gap without."], "caution": "The crystal's structure or ground state is in some doubt; see the notes after the results.", "values": {"mean_charges_e": {"Ag": -0.09, "Sc": 1.66, "Te": -0.78}, "mean_basin_volumes_Å3": {"Ag": 24.3, "Sc": 12.8, "Te": 43.8}}, "structure": {"cell": {"a": 4.544, "c": 6.036}, "sites": [["Ag", "1a", 0, 0, 0], ["Sc", "1b", 0.5, 0.5, 0], ["Te", "2g", 0, 0.5, 0.2759]], "relaxed_in": "r²SCAN+rVV10", "starting_structure": "a calculated one from the Alexandria database"}, "ground_state": {"method": "r²SCAN+rVV10", "program": "our DFT code", "energy_above_hull_meV_per_atom": 101, "magnetic_order": "none"}, "notes_on_the_results": {"notes": ["The remaining notes are on the crystal's structure and ground state.", "Another structure of this formula, one built by analogy with a form of AgScSe₂, in space group P-3m1, lies 97 meV per atom below the crystal."]}, "run_times": {"this_property": ["Our DFT code, r²SCAN+rVV10 single point with Bader charges (4 atoms, 294 k-points): 10 s on 4 vCPUs (AMD EPYC)."]}}